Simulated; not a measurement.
{"formula": "Li3BaSr2BiSb2", "space_group": "Amm2", "property": "Bader charges", "method": {"name": "r²SCAN+rVV10, with Bader's analysis of the density", "program": "our DFT code", "known_error": "In our tests on over 100 crystals, our DFT code's and VASP's mean charges of an element differed by 0.01 e in the median, and by about 0.3 e at most, in perchlorates, where our DFT code's match a calculation with all the electrons."}, "notes": ["A Bader charge is not an oxidation state: in a salt it's usually smaller, and in an alloy it also counts how the atoms share the space.", "Our own script averages the atoms' charges, and gives any maximum of the density on a bond between two like atoms of a non-metal or metalloid to those atoms.", "The values leave out spin–orbit coupling.", "The remaining notes are on the crystal's structure and ground state.", "Without spin–orbit coupling, the gap in r²SCAN+rVV10 of a compound of Pb, Bi or Po can be far wider than the real one, as it is in PbTe and Bi₂Te₃.", "With spin–orbit coupling a gap in r²SCAN+rVV10 is usually too narrow, so it needn't be nearer the real one than the gap without."], "values": {"mean_charges_e": {"Li": 0.87, "Ba": 1.22, "Sr": 1.37, "Bi": -2.28, "Sb": -2.14}, "mean_basin_volumes_Å3": {"Li": 4.6, "Ba": 29.6, "Sr": 21.7, "Bi": 68.1, "Sb": 56.8}}, "structure": {"cell": {"a": 4.838, "b": 13.983, "c": 7.932}, "sites": [["Li", "2a", 0, 0, 0], ["Li", "4d", 0, 0.1228, 0.3518], ["Ba", "2b", 0.5, 0, 0.6662], ["Sr", "4e", 0.5, 0.2127, 0.0227], ["Bi", "2b", 0.5, 0, 0.2262], ["Sb", "4d", 0, 0.1726, 0.7359]], "relaxed_in": "r²SCAN+rVV10", "starting_structure": "a calculated one from the Open Quantum Materials Database"}, "ground_state": {"method": "r²SCAN+rVV10", "program": "our DFT code", "energy_above_hull_meV_per_atom": 42, "magnetic_order": "none"}, "run_times": {"this_property": ["Our DFT code, r²SCAN+rVV10 single point with Bader charges (9 atoms, 144 k-points): 40 s on 4 vCPUs (Intel Xeon)."]}}